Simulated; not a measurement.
{"formula": "CsMn2V2O7Cl", "space_group": "Pma2", "property": "surface energy and band edges", "of": {"face": "(0 1 0)", "termination": "half a plane of Mn2Cl2, with Cs at 0.22 Å beneath it as cut"}, "method": {"name": "r²SCAN+U (U = 1.7 eV on Mn and 1 eV on V) on a slab, with HSE06 for the band edges that are marked so", "program": "dft", "known_error": "Magnets with a gap are untested, and on ten faces of other crystals ionisation energies were on average 0.8 eV too low in r²SCAN and 0.4 eV off in HSE06, and up to 1.7 and 1.1 too low. No slab in those tests had a U."}, "notes": ["The slab was started in the crystal's magnetic order, and no other was tried at the face.", "The band edges are the crystal's own, and leave out the face's states in the gap.", "The moments are sizes, for each element's outermost atoms, however deep those lie. Each is within a sphere whose radius is about 0.4 of its atom's shortest bond, so a change in that bond at the face changes the value by that alone.", "The cut leaves half of one plane on each side, and a face that ends in a whole plane can have very different values.", "The cut breaks 15.1 Cs–O (3.18 to 3.94 Å), 5.0 Mn–O (2.11 to 2.12 Å), 2.5 Cs–Cl (3.78 Å) and 2.5 Mn–Cl (2.86 Å) bonds per nm², for the two new faces together.", "With a U, the d or f electrons at a face may have several states, and no other was sought.", "The slab is bare and stoichiometric. A learned potential (PET-OMat) chose its cut and starting positions, from which r²SCAN+U relaxed it, with its middle held. A reconstruction may have been missed.", "The remaining notes are on the crystal's structure and ground state.", "In our tests on oxides of divalent Mn or Ni, the gap in r²SCAN with a U was mostly too narrow, by up to 1.8 eV.", "r²SCAN+U can choose the wrong magnetic order, or give one to a crystal that really has none."], "caution": "Some of these results are doubtful; see the notes after them.", "structure": {"cell": {"a": 14.924, "b": 5.546, "c": 5.311}, "sites": [["Cs", "2c", 0.25, 0.0393, 0], ["Mn", "2a", 0, 0, 0.4132], ["Mn", "2b", 0, 0.5, 0.0308], ["V", "4d", 0.1366, 0.5178, 0.5061], ["O", "2c", 0.25, 0.4246, 0.4539], ["O", "4d", 0.0688, 0.3259, 0.3379], ["O", "4d", 0.1139, 0.5027, 0.815], ["O", "4d", 0.1203, 0.8006, 0.4036], ["Cl", "2a", 0, 0, 0.8958]], "relaxed_in": "r²SCAN+U (U = 1.7 eV on Mn and 1 eV on V)", "starting_structure": "a calculated one from the Materials Project", "slab": {"atoms": 156, "thickness_A": 16.6, "surface_cell": {"a": 10.62, "b": 14.92, "gamma": 90.0}}}, "values": {"surface_energy_J_per_m2": 0.51, "ionisation_energy_eV": 5.8, "electron_affinity_eV": 3.61, "ionisation_energy_hse06_eV": 6.4, "electron_affinity_hse06_eV": 3.24, "gap_at_face_eV": 1.4, "filled_surface_states_above_valence_top_eV": 0.48, "empty_surface_states_below_conduction_bottom_eV": 0.3, "tensile_surface_stress_averaged_over_directions_N_per_m": -0.2, "outer_atoms_move_out_from_slab_middle_A": {"Mn": -0.54, "Cl": 1.08}, "moment_within_spheres_of_topmost_atoms_μB": {"Mn": 3.91}, "their_moment_within_spheres_in_the_crystal_μB": {"Mn": 4.14}}, "ground_state": {"method": "r²SCAN+U", "program": "dft", "energy_above_hull_meV_per_atom": 3, "magnetic_order": "antiferromagnetic"}, "notes_on_the_results": {"notes": ["Relaxing moves Cl atoms by up to 3.0 Å, so the values are of a face that has rearranged, and may no longer end as it was cut."]}, "run_times": {"this_property": ["The learned potential PET-OMat, first guess at the structure, which DFT may not use (52 atoms): 13 s on 4 vCPUs (AMD EPYC).", "The learned potential PET-OMat, screening and relaxations of candidate slabs, 5 runs: from 11 s (at most 96 atoms) to 20 min (at most 200 atoms, 11 faces) on 16 vCPUs (AMD EPYC), summing to 27 min.", "r²SCAN+U single point, 15 runs (spin-polarised): from 29 s (52 atoms, 20 k-points) to 13 min (156 atoms, 4 k-points, cell with vacuum) on 16 vCPUs, summing to 49 min.", "r²SCAN+U single point (104 atoms, 64 k-points, spin-polarised, cell with vacuum): 18 min on 32 vCPUs (Intel Xeon).", "r²SCAN+U relaxation in a fixed cell, 6 runs (spin-polarised, cell with vacuum): from 2.8 min (52 atoms, 9 k-points, 6 steps) to 16 min (156 atoms, 4 k-points, 8 steps) on 16 vCPUs (Intel Xeon), summing to 51 min.", "r²SCAN+U single point with band energies, 4 runs (spin-polarised): from 36 s (52 atoms, 8 k-points, bands at 1 k-point) to 19 min (156 atoms, 4 k-points, bands at 14 k-points, cell with vacuum) on 16 vCPUs (Intel Xeon), summing to 46 min.", "HSE06 single point with band energies (52 atoms, 8 k-points, bands at 2 k-points, spin-polarised): 2.7 min on 32 vCPUs (Intel Xeon).", "HSE06 single point, 3 runs (spin-polarised, cell with vacuum): from 2.7 min (52 atoms, 4 k-points) to 13 min (104 atoms, 2 k-points) on 16 vCPUs (Intel Xeon), summing to 27 min.", "Together these used 64 vCPU-hours.", "These runs were for 3 cuts of its faces together."]}}